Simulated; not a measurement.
{"formula": "Pb3UO6", "space_group": "Pnma", "property": "spin–orbit splittings at the band edges", "method": {"name": "r²SCAN with spin–orbit coupling", "program": "dft", "known_error": "In our tests on 11 semiconductors with no atom heavier than tellurium, r²SCAN's split-off energies were typically 5% under the measured ones (in Carrier and Wei, arXiv:cond-mat/0403409), while its gaps are usually too narrow, and its spin splittings have had only one test against measurement (Sakano et al., arXiv:1205.3005)."}, "notes": ["The bands, and so the gap, were made self-consistent with spin–orbit coupling, with no atom moved.", "The crystal has an inversion, which with time reversal keeps every level twofold, so no band's spins are split.", "The remaining notes are on the crystal's structure and ground state.", "Where empty 5f levels set the gap, that in r²SCAN can be far narrower than a hybrid functional's, and we haven't tested it against measurement.", "With spin–orbit coupling a gap in r²SCAN is usually too narrow, so it needn't be nearer the real one than the gap without."], "caution": "The crystal's structure or ground state is in some doubt; see the notes after the results.", "structure": {"cell": {"a": 13.762, "b": 8.231, "c": 12.447}, "sites": [["Pb", "4c", 0.0028, 0.25, 0.0145], ["Pb", "4c", 0.0341, 0.25, 0.5259], ["Pb", "4c", 0.1794, 0.25, 0.7624], ["Pb", "4c", 0.3515, 0.25, 0.2314], ["Pb", "8d", 0.2315, 0.5304, 0.0059], ["U", "8d", 0.0869, 0.5022, 0.2598], ["O", "4c", 0.0391, 0.25, 0.2258], ["O", "4c", 0.2007, 0.25, 0.5851], ["O", "4c", 0.3466, 0.25, 0.415], ["O", "4c", 0.3691, 0.25, 0.7913], ["O", "8d", 0.0519, 0.0582, 0.7059], ["O", "8d", 0.0685, 0.5515, 0.0986], ["O", "8d", 0.1101, 0.0543, 0.4186], ["O", "8d", 0.2295, 0.0385, 0.2258]], "relaxed_in": "r²SCAN", "starting_structure": "a measured one from the Crystallography Open Database"}, "values": {"r²SCAN_gap_without_the_coupling_eV": 1.71, "r²SCAN_gap_with_the_coupling_eV": 1.5, "valence_top_at": "Γ", "conduction_bottom_at": "Γ", "valence_spin_splitting_meV": 0, "valence_spin_splitting_coefficient_α_eV_Å": 0, "conduction_spin_splitting_meV": 0, "conduction_spin_splitting_coefficient_α_eV_Å": 0}, "ground_state": {"method": "r²SCAN", "program": "dft", "energy_above_hull_meV_per_atom": 0, "magnetic_order": "none"}, "notes_on_the_results": {"notes": ["Without the coupling, neither edge is a threefold level that lies clear of the other bands, so no split-off energy is given.", "The remaining notes are on the crystal's structure and ground state.", "The ground state's band edges weren't searched for again with spin–orbit coupling, so its gap with that may be too wide."]}, "run_times": {"this_property": ["r²SCAN+SOC single point with band energies (80 atoms, 12 k-points, with a search for the band edges over many further k-points): 1.8 min on 16 vCPUs (AMD EPYC)."]}}